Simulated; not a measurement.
{"formula": "Sr3AlSb3", "space_group": "Cmce", "property": "electronic permittivity and Born charges", "method": {"name": "HSE06 perturbation theory, with the ions held, on the structure from r²SCAN+rVV10", "program": "dft", "known_error": "In our tests of HSE06 on 19 crystals without moments, the electronic permittivity was typically 2% from the measured one, and at worst 35% too low."}, "notes": ["Those differ slightly, which adds to the error of any difference between the runs, and can by itself fail a check.", "The structure's stability wasn't tested in HSE06.", "The values leave out spin–orbit coupling.", "The remaining notes are on the crystal's structure and ground state.", "Without spin–orbit coupling, a narrow gap in r²SCAN+rVV10 of a compound of Sb, Te, Hg or Tl can be too wide as well as too narrow.", "With spin–orbit coupling a gap in r²SCAN+rVV10 is usually too narrow, so it needn't be nearer the real one than the gap without."], "caution": "Some of these results are doubtful; see the notes after them.", "values": {"electronic_permittivity": null, "refractive_index": null, "principal_refractive_indices": null, "birefringence": null, "reflectance_below_the_gap": null, "electronic_polarisability_Å3_per_formula_unit": null, "electronic_permittivity_tensor": null, "born_charges_e": null}, "structure": {"cell": {"a": 20.419, "b": 6.906, "c": 13.525}, "sites": [["Sr", "8f", 0, 0.1888, 0.1466], ["Sr", "16g", 0.1758, 0.1968, 0.8702], ["Al", "8d", 0.4138, 0, 0], ["Sb", "8f", 0, 0.2126, 0.3929], ["Sb", "16g", 0.1605, 0.2114, 0.6223]], "relaxed_in": "r²SCAN+rVV10", "starting_structure": "a calculated one from the Materials Project"}, "ground_state": {"method": "r²SCAN+rVV10", "program": "dft", "energy_above_hull_meV_per_atom": 0, "magnetic_order": "none"}, "notes_on_the_results": {"notes": ["The numbers that follow are only as calculated, and are too unsure to count as results. The response to a field didn't converge with the k-points of our usual mesh, and no finer one was run.", "Electronic permittivity ε∞, with the ions held: 8.76 along a, 8.13 along b and 8.39 along c, with a mean of 8.43. Well below the gap and above the vibrations, the mean gives a refractive index of 2.903, and the birefringence is 0.109.", "Born charges in e, as means over directions: Sr1 +2.23 (principal values +1.92, +2.02 and +2.74), Sr2 +2.46 (principal values +2.09, +2.46 and +2.82), Al +1.91 (principal values +1.17, +2.11 and +2.45), Sb1 −2.78 (principal values −3.16, −3.10 and −2.09), Sb2 −3.13 (principal values −3.90, −2.83 and −2.67).", "Where the gap without exact exchange is narrow or closed, as it is here, HSE06's electronic permittivity can be far off.", "The remaining notes are on the crystal's structure and ground state.", "The ground state's band edges weren't searched for again with spin–orbit coupling, so its gap with that may be too wide."]}, "run_times": {"this_property": ["HSE06 single point (28 atoms, 12 k-points): 57 s on 16 vCPUs (AMD EPYC).", "HSE06 DFPT permittivity and Born charges with their ground state (28 atoms, 12 k-points): 7.6 h on 32 vCPUs (AMD EPYC).", "r²SCAN DFPT permittivity and Born charges with their ground state (28 atoms, 12 k-points): 6.7 min on 16 vCPUs (AMD EPYC).", "r²SCAN DFPT permittivity and Born charges with their ground state (28 atoms, 48 k-points, further k-points of its own for the field's response): 12 s on one H100 GPU.", "Together these used 245 vCPU-hours and 12 s of an H100."]}}